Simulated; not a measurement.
{"formula": "Cr(BF4)2", "space_group": "C2/c", "property": "magnetocrystalline anisotropy and orbital moments", "method": {"name": "r²SCAN with spin–orbit coupling, in the projected form, by second variation", "program": "dft", "known_error": "Our tests hardly cover such a crystal, and so don't give its error. r²SCAN has no unique form for spins that can tilt. On 60 random magnets with small cells, in the DFT code but with older PAW data and coarser k-meshes, the spin–orbit part in its multicollinear form, which we trust less, differed from the projected form's by a median of 21%, and had the other sign for 6. In the projected form, second variation came within 10% of self-consistent runs for 56 of the 58 of those that had both."}, "notes": ["These values belong to the calculated collinear order, which may well not be the real one, and another order would have others.", "The anisotropy field is 2K/M, the magnetic hardness is √(K/μ₀M²), and the bound on the energy product is for a coercivity as large as that field.", "None of the insulators with first-row d³ or high-spin d⁵ ions that we set against measurement had a measured anisotropy over 0.3 meV per magnetic atom. Where the calculated one was larger, PBE and r²SCAN have differed by as much as a factor of two or three.", "The anisotropy is for 0 K, and includes the dipolar energy. We haven't tested the orbital moments against measurements.", "The remaining notes are on the crystal's structure and ground state.", "In our tests on five chlorides and bromides, the gap in r²SCAN with a U was up to 1.5 eV too narrow. We have tested no fluoride, whose gap may be several eV too narrow.", "r²SCAN+U can choose the wrong magnetic order, or give one to a crystal that really has none."], "caution": "Some of these results are doubtful; see the notes after them.", "structure": {"cell": {"a": 9.441, "b": 6.618, "c": 9.23, "beta": 112.28}, "sites": [["Cr", "4e", 0, 0.2423, 0.25], ["B", "8f", 0.1963, 0.0189, 0.5624], ["F", "8f", 0.1377, 0.1749, 0.617], ["F", "8f", 0.1431, 0.0323, 0.3941], ["F", "8f", 0.1387, 0.4634, 0.3795], ["F", "8f", 0.1591, 0.1683, 0.1026]], "relaxed_in": "r²SCAN+U (U = 1 eV on Cr)", "starting_structure": "a calculated one from the Alexandria database"}, "values": {"anisotropy_constant_MJ_per_m3": 0.55, "anisotropy_energy_meV_per_magnetic_atom": 0.46, "easy_axis": "[−0.86 0 1]", "direction_is_clear_of_the_known_error": null, "anisotropy_field_T": 3.9, "magnetic_hardness_parameter": 2.37, "bound_on_the_energy_product_kJ_per_m3": 24, "spin_magnetisation_T": 0.35, "orbital_moments_μB": {"spins along [−0.86 0 1]": {"Cr": -0.037}, "spins along [1 0 0.96]": {"Cr": -0.012}}}, "ground_state": {"method": "r²SCAN+U", "program": "dft", "energy_above_hull_meV_per_atom": 11, "magnetic_order": "ferromagnetic", "kind_of_order_is_decided_in_this_method": false}, "notes_on_the_results": {"notes": ["These values may be far off, even in sign, since it is an insulator whose Cr has 4 of one spin's d orbitals, and none of the other's, over 80% full.", "Spin–orbit coupling is added to the collinear state by second variation. In r²SCAN the spin moments within atomic spheres are Cr 3.19 μB. This calculation leaves out the U, so its moments and gap differ from the ground state's. Without spin–orbit coupling, and on a rough k-mesh, the gap is about 1.6 eV.", "The easiest direction comes out as [−0.86 0 1]. Spins along [1 0 0.96] cost 0.46 meV per magnetic atom more, and along b, the hardest, 0.46. The barrier between the first two is K = 0.55 MJ/m³.", "In meV per magnetic atom, the energy along [1 0 0.96] less that along [−0.86 0 1] is made of +0.46 from spin–orbit coupling in second variation and −0.01 from the dipolar fields between the atoms (without a sample's shape). Half the change in each element's spin–orbit energy is Cr +0.47, B +0.00, F −0.01. That splits what two elements cause together equally between them, and would add up to the first part if second order were exact.", "Orbital moments are means over a site's atoms, projected on orthogonalised (Löwdin) atomic orbitals, in second variation, and positive where parallel to the atom's spin.", "The dipolar part is summed over the spin density of the run without spin–orbit coupling. It leaves out each atom's field on itself, taking an atom to be all the points that lie nearest to it. With touching spheres as the atoms, it would be +0.02 meV per magnetic atom, in place of −0.01.", "In its projected form, r²SCAN sees the spin density only along the direction that is being tested, so a tilt of the spins away from that direction has no exchange field.", "The finest k-mesh has 384 points, with a smearing of 0.05 eV. The directions are compared by their free energies at that smearing. The PAW data and the cutoff, of 627 eV, are the defaults of the DFT code.", "The remaining notes are on the crystal's structure and ground state.", "The crystal lies 11 meV per atom above another structure of this formula, one from our own calculations in space group C2/m.", "The magnetic order is undecided, since the lowest states are too close to rank with confidence.", "The gap depends on the order: in r²SCAN+U and on the same k-points, another state, with opposed spins and no net moment, has a gap that is 0.08 eV wider."]}, "run_times": {"this_property": ["r²SCAN single point (22 atoms, 48 k-points, spin-polarised): 19 s on 4 vCPUs (Intel Xeon).", "NumPy and SciPy, dipolar sum over the spin density: 17 s on 4 vCPUs (Intel Xeon).", "r²SCAN single point with force-theorem magnetic anisotropy, continued from the converged state (22 atoms, 48 k-points, 384-point k-mesh for the non-self-consistent bands, spin-polarised): 2.6 min on 4 vCPUs (Intel Xeon).", "Together these used 13 vCPU-minutes."]}}